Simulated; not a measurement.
{"formula": "Ca2Pd4Si3", "space_group": "Cmce", "property": "plasma frequency and Fermi velocity", "method": {"name": "r²SCAN", "program": "The DFT code and BoltzTraP2 26.3.1", "known_error": "In our tests on 28 metals, its plasma frequencies missed the measured ones by 13% in the median and were mostly too high, most of all in the magnets Fe and FeSn, at 1.7 and 2.6 times the measured."}, "notes": ["BoltzTraP2 interpolated the bands from 2169 irreducible k-points. The sums over the Fermi surface are at 300 K, without spin–orbit coupling. The plasma frequency is Drude's, unscreened. All electrons are taken to have one mean free path λ, which isn't calculated. Correlations that make electrons heavier are left out."], "values": {"plasma_frequency_eV": 3.93, "rms_fermi_velocity_1e5_m_per_s": 4.74, "resistivity_times_mean_free_path_1e-16_ohm_m2": 16.5, "lowest_plasma_frequency_eV": 3.81, "highest_plasma_frequency_eV": 4.11, "resistivity_times_mean_free_path_along_best_axis_1e-16_ohm_m2": 15.2, "resistivity_times_mean_free_path_along_worst_axis_1e-16_ohm_m2": 18.0}, "structure": {"cell": {"a": 5.499, "b": 15, "c": 7.407}, "sites": [["Ca", "8f", 0, 0.1031, 0.4046], ["Pd", "8e", 0.25, 0.4299, 0.25], ["Pd", "8f", 0, 0.1871, 0.0151], ["Si", "4a", 0, 0, 0], ["Si", "8e", 0.25, 0.2657, 0.25]], "relaxed_in": "r²SCAN", "starting_structure": "a calculated one from the Alexandria database"}, "ground_state": {"method": "r²SCAN", "program": "dft", "energy_above_hull_meV_per_atom": 74, "magnetic_order": "none"}, "notes_on_the_results": {"notes": ["The plasma frequency is 4.11 eV along b, 3.87 along c and 3.81 along a, with a root mean square of 3.93. On their own k-mesh, these sums have 0.45 states per eV and atom at the Fermi level.", "The resistivity times λ is 15.2 × 10⁻¹⁶ Ω m² along b, 16.6 along c and 18.0 along a, with a harmonic mean of 16.5."]}, "run_times": {"this_property": ["r²SCAN single point with band energies, 11 runs (18 atoms, 160 k-points): from 20 s (bands at 320 k-points) to 76 s (bands at 840 k-points) on 16 vCPUs, summing to 8.0 min.", "BoltzTraP2, band interpolation and Boltzmann transport, 5 runs (18 atoms, 7 bands): from 3 s (60 irreducible k-points) to 29 s (2,169 irreducible k-points) on 4 vCPUs (AMD EPYC), summing to 47 s.", "Together these used 2.2 vCPU-hours."]}}